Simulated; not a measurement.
{"formula": "Sr5(AsO4)3F", "space_group": "P6_3/m", "property": "relaxed structure and formation energy", "method": {"name": "r²SCAN", "program": "dft", "known_error": "On oxides and halides in our tests, it missed measured formation enthalpies by 0.07 eV per atom and volumes by 1% on average. Its competing phases and elements may have used any of our builds. Put on one zero, their energies agreed within 0.13 meV per atom in nine of ten, but about one magnetic run in fifty ended in another state."}, "notes": ["A learned potential took the relaxation's first steps, and DFT finished it. No distortion of lower symmetry was looked for, except any that an order of spins or orbitals brings, so the crystal may be unstable against one.", "The hull is built from a list of measured and predicted phases of these elements, in the same method. Most of those were relaxed by a learned potential and then loosely by DFT, which in a few left the potential's cell as it was.", "A label such as Sr1 counts that element's sites, in the structure's order.", "Our list of phases has no other structure of this formula, so none was compared.", "The gap in r²SCAN is typically 20 to 30% too narrow, by our tests."], "structure": {"cell": {"a": 10, "c": 7.423}, "sites": [["Sr", "4f", "1/3", "2/3", 0.0008], ["Sr", "6h", 0.0104, 0.25, 0.25], ["As", "6h", 0.3997, 0.3684, 0.25], ["O", "6h", 0.1624, 0.6776, 0.25], ["O", "6h", 0.5299, 0.1251, 0.25], ["O", "12i", 0.0914, 0.3433, 0.5675], ["F", "2a", 0, 0, 0.25]], "relaxed_in": "r²SCAN", "before_relaxation": {"source": "a measured one from the Crystallography Open Database", "space_group": "P6_3/m", "cell": {"a": 9.99, "c": 7.395}, "sites": [["Sr", "4f", "1/3", "2/3", 0.0013], ["Sr", "6h", 0.0111, 0.2489, 0.25], ["As", "6h", 0.4002, 0.37, 0.25], ["O", "6h", 0.1625, 0.6764, 0.25], ["O", "6h", 0.5299, 0.1239, 0.25], ["O", "12i", 0.0897, 0.3438, 0.5688], ["F", "2a", 0, 0, 0.25]]}}, "values": {"formation_energy_eV_per_atom": -2.663, "energy_above_hull_meV_per_atom": 0, "cohesive_energy_eV_per_atom": 5.17, "band_gap_eV": 4.95, "gap_is_direct": false, "least_direct_gap_eV": 4.97, "density_g_per_cm3": 4.51, "volume_Å3_per_atom": 15.3, "magnetic_order": "none", "dimensions_of_bonding": 3, "is_polar": false, "nearest_neighbours_Å": {"As–O": 1.69, "Sr–F": 2.45, "Sr–O": 2.51}, "neighbours": {"Sr1": "9 O (3 at 2.56, 3 at 2.61 and 3 at 2.96 Å)", "Sr2": "1 F at 2.45 Å and 6 O at 2.51 to 2.81 Å [distorted SrFO₆ pentagonal bipyramid]", "As": "4 O at 1.69 Å [AsO₄ tetrahedron]", "O1 and O2": "1 As at 1.69 Å and 3 Sr at 2.52 to 2.81 Å", "O3": "1 As at 1.69 Å and 3 Sr (1 at 2.51, 1 at 2.66 and 1 at 2.96 Å)", "F": "3 Sr at 2.45 Å"}, "shortest_distances_of_other_pairs_Å": {"Sr–Sr": 3.7}, "lowest_mixture_of_other_formulas": [{"formula": "Sr3(AsO4)2", "space_group": "R-3m", "share_of_atoms": 0.929, "formation_energy_eV_per_atom": -2.519, "structure_is_from": "the Materials Project"}, {"formula": "SrF2", "space_group": "Fm-3m", "share_of_atoms": 0.071, "formation_energy_eV_per_atom": -4.24, "structure_is_from": "the Materials Project"}], "energy_above_that_mixture_meV_per_atom": -21}, "measured": ["Measured at 294 K: a = 9.990 Å and c = 7.395 Å (Acta Crystallographica C, 2008; COD 2016782). The relaxed volume is 0.6% larger. In the measured cell, the relaxed fractional coordinates put every atom within 0.03 Å of its measured place.", "Measured: volume 15.22 Å³/atom (294 K, diffraction)."], "notes_on_the_results": {"notes": ["Through its 9 O, Sr1 shares faces with 2 Sr, edges with 6 Sr and 3 As, and corners with 3 As. Through its 6 O and 1 F, Sr2 shares edges with 4 Sr and 1 As, and corners with 6 Sr and 4 As. Through its 4 O, As shares edges with 3 Sr, and corners with 6 Sr.", "The formation energy is relative to fcc Sr (ferromagnetic in r²SCAN, unlike the real metal; the moments lower that metal by about 8 meV per Sr atom), black As (not its usual form), O₂ molecules and F₂ molecules.", "The relaxed crystal is itself among the listed phases, one from the Materials Project, and the Materials Project or the COD lists a sample in its space group.", "No moments survive from a start with parallel spins.", "The band gap is indirect, from a point near k = (0.2, 0.07, 0) to Γ. At their nearest, the two edges' k-points lie 0.17 Å⁻¹ apart. The least direct gap lies at Γ. Here k is in the reciprocal axes of the conventional cell."]}, "run_times": {"relaxation_and_ground_state": ["The learned potential PET-MAD, first guess at the structure, which DFT may not use (42 atoms): 18 s on 4 vCPUs (AMD EPYC).", "r²SCAN single point, 2 runs (42 atoms): 10 s (3×3×3 k-mesh, spin-polarised) and 12 s (80 k-points) on 16 vCPUs (AMD EPYC).", "r²SCAN relaxation (42 atoms, 3×3×3 k-mesh, 4 steps): 11 s on 16 vCPUs (AMD EPYC).", "r²SCAN single point with band energies, 2 runs (42 atoms, 3×3×3 k-mesh): 14 s (bands at 17 k-points) and 26 s (bands at 49 k-points) on 16 vCPUs (AMD EPYC).", "Together these used 21 vCPU-minutes."]}}